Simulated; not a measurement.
{"title": "HF breaking the Si–N back bond (to *N) of (*N)₂(*NH)SiH, with a second HF as the proton's relay, on β-Si₃N₄(0001) with 6.0 Si–H and 6.0 NH per nm²", "sort": "cleavage of a back bond", "process": "chemical etching, by neutral molecules or atoms in a vacuum, with no ions, light or solvent", "equation": "(*N)₂(*NH)SiH + HF(g) + HF(g) → (*N)(*NH)SiHF + *NH + HF(g)", "notation": "A star marks an atom that is bound to the rest of the solid, a dot a dangling bond, and (g) one molecule or atom in the gas.", "surface": "β-Si₃N₄(0001) with 6.0 Si–H and 6.0 NH per nm².", "molecules": ["HF, hydrogen fluoride"], "series": [{"series": "A molecule breaks one of a surface atom's bonds (the etchant: HF; the surface: β-Si₃N₄(0001) with 6.0 Si–H and 6.0 NH per nm²; the site: 1; the bond: to *N (a back bond); the atom's end groups: H; the atom's bonds to the solid: 3)", "what_changes": "the proton's relay", "here": "HF"}, {"series": "A molecule breaks one of a surface atom's bonds (the etchant: HF; the proton's relay: HF; the surface: β-Si₃N₄(0001) with 6.0 Si–H and 6.0 NH per nm²; the site: 1; the atom's end groups: H; the atom's bonds to the solid: 3; the kind of bond: one to the solid)", "what_changes": "the bond", "here": "to *N (a back bond)"}, {"series": "A molecule breaks one of a surface atom's bonds (the etchant: HF; the proton's relay: HF; the atom's end groups: H; the atom's bonds to the solid: 3; the kind of bond: one to the solid)", "what_changes": "the surface and its site, and where an atom has unlike bonds the one that breaks", "here": "β-Si₃N₄(0001) with 6.0 Si–H and 6.0 NH per nm²; site 1; (*N)₂(*NH)SiH; bond to *N (a back bond)"}], "method": {"slab": "The slab was cut from the bulk crystal, with five atomic planes. Its lowest layers are held at the bulk's places, and their cut bonds are capped with H. Its top was annealed with the learned potential PET-MAD-S 1.6, and r²SCAN+rVV10 then chose among several forms. For this record DFT relaxed all but the 60 held atoms of the slab's 141 (Si₄₅N₆₀H₃₆), in a periodic cell of 13.16 by 13.16 Å at 120° (1.50 nm²) that is 25 Å high. The cell's sides and the held atoms' places were set beforehand, with our DFT code, another plane-wave PAW code.", "dft": "Plane-wave PAW DFT in VASP 6.6.1, with a cutoff of 500 eV, the Γ point alone, Gaussian smearing of 0.01 eV and a dipole correction. Each gas is one molecule in a box, at the same cutoff. The PAW datasets are VASP's F_GW_new, H_GW, N_GW_new and Si, whose projectors are applied in real space on slabs. Structures were converged on r²SCAN+rVV10's own forces, to 0.03 eV/Å unless a doubt says otherwise, by our optimiser, in which a learned potential only chooses the next point. Each energy is then a single point from a fresh start, with its total moment held at a whole number. Where a closed shell on a slab had orbitals that polarise easily, or a narrow gap, a start with opposed moments was tried too, and a triplet if that won, if the gap was narrow or, in r²SCAN+rVV10, if one atom had filled and empty levels close together. A molecule with a small gap was tried at other total moments. Other methods began from r²SCAN+rVV10's moments, and on a slab kept an open shell's total. The lowest state is given, and that search can miss a lower one. The values in HSE06-D3(BJ), rev-vdW-DF2 and RPBE are such single points on r²SCAN+rVV10's structures, and not those methods' own minima or saddles. RPBE has no dispersion term, so can put a state that dispersion binds, as it does a large adsorbed molecule, far too high. Short launches in RPBE start each run, seed its spins, and print the charges of r²SCAN+rVV10's orbitals, which they then hold still. Their energies and forces, of which VASP can warn, aren't used. HSE06's exact exchange is on VASP's coarser grid (PRECFOCK = Fast), which by an estimate puts about 1% of such cases off by 0.02 to 0.05 eV, or over 10% of a small value.", "search": "Paths were searched with the potential PET-MAD (PET-MAD-S 1.6, learned from r²SCAN without spin), with D3(BJ) added. From 2 choices of reacting atoms it relaxed 156 poses with the bonds half made, tried to climb from 8 of them to saddles, and drove the bonds from 16 other starts, and found 15 paths, repeats included. 4 of the lowest paths were then tried in DFT. The record gives one that runs downhill from the gas if there is one, and otherwise the lowest, preferring those without side reactions. Each saddle has a negative curvature in DFT, and was followed down on both sides. A lower path, or another reaction altogether, may exist. Any barrier between the gas and the path's start wasn't searched for in DFT. Beside those counts, a second search from 23 new starts, with another learned potential, offered DFT two further paths. The path that is given came from it. The lowest product was also sought by a second search, from new starts. Adsorbed forms were then sought again, by 234 relaxations on PET-MAD, this time also keeping those in which a proton passes to a base. DFT relaxed none of the new forms.", "clusters": "A value “on a cluster” is the slab's in HSE06-D3(BJ), plus the named method's less HSE06-D3(BJ)'s on H13F2N3Si3, which is cut from each structure around the reacting atoms, with H on its 7 cut bonds. A gas is its own cluster. Those runs are PySCF's, all-electron and scalar-relativistic (X2C), with density fitting and no counterpoise correction. The functionals are in x2c-TZVPPall with added diffuse functions, and the VV10 and rVV10 terms are evaluated on densities that were converged without them. CCSD(T) is on restricted Hartree–Fock orbitals in x2c-TZVPPall, with a frozen core, and without the empty natural orbitals that MP2 and HSE06 hardly fill. MP2 adds those orbitals and the step to x2c-QZVPPall with diffuse functions, without extrapolating. Whatever the cluster leaves out, such as most of a molecule's binding by dispersion, stays the hybrid's. As a test of the cut, the change from r²SCAN+rVV10 to HSE06-D3(BJ) in the barrier differs by 0.07 eV between cluster and slab, or 9% of that value. In six steps of deposition, ωB97M-V's values on a cluster lay a mean 0.07 eV (6%) from its values on the whole slab in our DFT code, mostly binding more, and 0.19 eV (25%) for one adsorption.", "zero_point_terms": "They are harmonic, from the vibrations of 14 atoms at and around the reacting bonds, with all the others held. DFT's are from central differences of 0.03 Å, which soften the turning of an X–H, so that a free H₂'s or HF's reads up to about 200i cm⁻¹. "}, "known_errors": ["Where 17 saddles from the same search were set against experiments, mostly for small molecules on silicon and metals, r²SCAN+rVV10's energy from the gas was off by 0.38 eV on average (70% of their mean size), and too low in 16. Against seven measured activation energies of eliminations from silanes, halodisilanes and germanes in the gas, r²SCAN+rVV10 with zero-point terms was off by 0.18 eV on average (8%), and missed our mark on the changes between like reactions (0.28 eV off, or about 100% of their mean size). On those molecules ωB97M-V (7%) and CCSD(T) (5%) met our marks. The highest step of one atom's removal didn't predict the measured activation energies of eight whole etches of Si and SiO₂, and missed our mark. Three of those, all by halogens or their atoms, had a stage for which no path to a stable product was found, and the other five were off by 0.8 eV on average (about 80%). These checks, and any counts of repeated searches, are from calculations in our DFT code, another code. The quickest 26 of 28 steps that were searched afresh in both codes had the same sort of outcome, though in one a search found only a part of the path. Their r²SCAN+rVV10 barriers and other energies differed by a mean 0.018 eV (under 2%), and by at most 0.05 eV but for two reaction energies (0.13 and 0.28 eV), whose searches probably found different products. The other 2 weren't compared.", "In a random 44 steps with a whole barrier, a harder search from another seed moved that by a mean 0.04 eV (3%), and lowered no highest saddle by over 0.05 eV, but in two it found only a barrier 0.3 or 0.5 eV (5 or 48%) higher. Of eight with a partial or stray path, it lowered one by 1.05 eV (75% of those barriers' mean). Of 11 with no barrier, it gave a saddle in one. ", "Energies are electronic ones, extrapolated to no smearing, with no zero-point, thermal or entropy terms and no spin–orbit coupling. They hold for this slab and coverage, and the slab's size wasn't varied for this case.", "A lower adsorbed form may still lie nearby. "], "doubts": ["The crystal's own narrow channels run straight through the slab, to its held back."], "reacting_bonds": {"mechanism_searched": "The reacting Si atom gains F, and the N atom from which it parts gains H. The proton goes by way of a second HF, which takes it and gives up one of its own.", "site_and_mechanism": "by a relay", "bonds_to_form": ["Si85–F142", "F144–H143", "N94–H145"], "bonds_to_break": ["F142–H143", "F144–H145", "Si85–N94"]}, "outcome": "Two saddles were found on the path. The step's largest rise is from the path's start to the products apart.", "values": [{"quantity": "barrier", "definition": "The energy of saddle 2 less that of the path's start. It's the path's largest rise from a minimum to a later saddle.", "eV": {"r²SCAN+rVV10": 0.83, "CCSD(T) on a cluster": 0.9, "HSE06-D3(BJ)": 0.9, "rev-vdW-DF2": 0.83, "RPBE": 0.96, "ωB97M-V on a cluster": 0.85}, "agreement": "The slab's 3 methods with dispersion span 0.07 eV, or 8% of r²SCAN+rVV10's value.", "zero_point_term_to_add_eV": {"r²SCAN+rVV10": 0.04}}, {"quantity": "saddle's energy from the gas", "definition": "The energy of saddle 2 less that of the reactants apart. It's negative where the saddle lies below the gas's level.", "eV": {"r²SCAN+rVV10": -0.21, "CCSD(T) on a cluster": 0.08, "HSE06-D3(BJ)": -0.04, "rev-vdW-DF2": -0.15, "RPBE": 0.44, "ωB97M-V on a cluster": -0.05}, "agreement": "The slab's 3 methods with dispersion agree on the sign, and span 0.17 eV, or 81% of r²SCAN+rVV10's value. RPBE, without dispersion, has the opposite sign to r²SCAN+rVV10. CCSD(T) on a cluster has the opposite sign to r²SCAN+rVV10.", "zero_point_term_to_add_eV": {"r²SCAN+rVV10": 0.2}}, {"quantity": "reverse barrier", "definition": "The energy of saddle 2 less that of the path's end. It's the largest such rise on the way back from the path's end.", "eV": {"r²SCAN+rVV10": 0.27, "CCSD(T) on a cluster": 0.34, "HSE06-D3(BJ)": 0.26, "rev-vdW-DF2": 0.12, "RPBE": 0.03, "ωB97M-V on a cluster": 0.3}, "agreement": "The slab's 3 methods with dispersion span 0.15 eV, or 56% of r²SCAN+rVV10's value.", "zero_point_term_to_add_eV": {"r²SCAN+rVV10": 0.02}}, {"quantity": "largest rise", "definition": "Each method's own largest rise from one state to a later one, between the reactants and the products, among the states that it calculated. In r²SCAN+rVV10 it's from the path's start to the products apart. In r²SCAN+rVV10 its surface after the step lies 0.43 eV above the lowest product found, so a better way to the gas may need up to that much less.", "eV": {"r²SCAN+rVV10": 0.96, "CCSD(T) on a cluster": 0.9, "HSE06-D3(BJ)": 1.0, "rev-vdW-DF2": 1.06, "RPBE": 1.1, "ωB97M-V on a cluster": 0.9}, "agreement": "The slab's 3 methods with dispersion span 0.10 eV, or 10% of r²SCAN+rVV10's value.", "zero_point_term_to_add_eV": {"r²SCAN+rVV10": -0.04}}, {"quantity": "adsorption energy", "definition": "The energy of the path's start less that of the reactants apart. It's negative where the gas binds, before it reacts. Only places near the reacting sites were searched.", "eV": {"r²SCAN+rVV10": -1.05, "CCSD(T) on a cluster": -0.82, "HSE06-D3(BJ)": -0.95, "rev-vdW-DF2": -0.98, "RPBE": -0.52, "ωB97M-V on a cluster": -0.9}, "agreement": "The slab's 3 methods with dispersion agree on the sign, and span 0.10 eV, or 10% of r²SCAN+rVV10's value. RPBE, without dispersion, has the same sign as r²SCAN+rVV10.", "zero_point_term_to_add_eV": {"r²SCAN+rVV10": 0.16}}, {"quantity": "reaction energy", "definition": "The energy of the products apart less that of the reactants apart. It's negative where the step releases energy. The surface after was relaxed from this path's end, and may not be in its lowest form.", "eV": {"r²SCAN+rVV10": -0.09, "CCSD(T) on a cluster": 0.06, "HSE06-D3(BJ)": 0.06, "rev-vdW-DF2": 0.08, "RPBE": 0.58, "ωB97M-V on a cluster": 0.01}, "agreement": "The slab's 3 methods with dispersion disagree on the sign, and span 0.17 eV. RPBE, without dispersion, has the opposite sign to r²SCAN+rVV10. CCSD(T) on a cluster has the opposite sign to r²SCAN+rVV10.", "zero_point_term_to_add_eV": {"r²SCAN+rVV10": 0.12}}, {"quantity": "reaction energy to the lowest product found", "definition": "The same equation's energy, to the lowest product of a separate search over sites and conformers, which a learned potential proposed and DFT relaxed. No path to that product was calculated. This case's series take this value. Its route or site: by a relay. In it N79 is bonded to H145, Si43 and Si67; Si85 is bonded to H133, F142, N99 and N94; F142 is bonded to Si85; H145 is bonded to N79.", "eV": {"r²SCAN+rVV10": -0.52, "HSE06-D3(BJ)": -0.34, "rev-vdW-DF2": -0.39, "RPBE": -0.15}, "agreement": "The slab's 3 methods with dispersion agree on the sign, and span 0.18 eV, or 35% of r²SCAN+rVV10's value. RPBE, without dispersion, has the same sign as r²SCAN+rVV10."}, {"quantity": "reaction energy before anything leaves", "definition": "The energy of the path's end less that of the reactants apart.", "eV": {"r²SCAN+rVV10": -0.49, "CCSD(T) on a cluster": -0.26, "HSE06-D3(BJ)": -0.3, "rev-vdW-DF2": -0.27, "RPBE": 0.4, "ωB97M-V on a cluster": -0.35}, "agreement": "The slab's 3 methods with dispersion agree on the sign, and span 0.22 eV, or 45% of r²SCAN+rVV10's value. RPBE, without dispersion, has the opposite sign to r²SCAN+rVV10.", "zero_point_term_to_add_eV": {"r²SCAN+rVV10": 0.19}}, {"quantity": "desorption energy of what leaves", "definition": "The energy of the products apart less that of the path's end. It includes the surface's relaxation afterwards, and no barrier to it was searched for. In r²SCAN+rVV10 its surface after the step lies 0.43 eV above the lowest product found, so a better way to the gas may need up to that much less.", "eV": {"r²SCAN+rVV10": 0.4, "CCSD(T) on a cluster": 0.33, "HSE06-D3(BJ)": 0.36, "rev-vdW-DF2": 0.36, "RPBE": 0.18, "ωB97M-V on a cluster": 0.35}, "agreement": "The slab's 3 methods with dispersion agree on the sign, and span 0.04 eV, or 10% of r²SCAN+rVV10's value. RPBE, without dispersion, has the same sign as r²SCAN+rVV10.", "zero_point_term_to_add_eV": {"r²SCAN+rVV10": -0.07}}], "rate_constants": {"about": "log₁₀ of rates in s⁻¹ over one saddle at one site, by harmonic transition-state theory. Each takes its method's energies, and r²SCAN+rVV10's quantum vibrations of the atoms that the zero-point terms cover, with those under 50 cm⁻¹ raised to that. The spread is that of the methods with dispersion. It isn't the whole error, since tunnelling, other paths, anharmonic motion and the other atoms' entropy are left out. None is given where a barrier is too low for the theory, or from a molecule that the method binds by under 3kT. They haven't been checked against measurements, and aren't rates of growth or etching.", "tables": [{"of": "From the path's start over saddle 2. The molecule can desorb instead, so this doesn't rank gases by how readily they react. The products lie above this saddle, so the whole step can be far slower.", "rates": [{"celsius": 25, "log10_per_second": {"r²SCAN+rVV10": -2.7, "CCSD(T) on a cluster": -3.8, "HSE06-D3(BJ)": -4.0, "rev-vdW-DF2": -2.6, "RPBE": -4.9, "ωB97M-V on a cluster": -3.0}, "spread_in_decades": 1.4}, {"celsius": 250, "log10_per_second": {"r²SCAN+rVV10": 3.6, "CCSD(T) on a cluster": 3.0, "HSE06-D3(BJ)": 2.9, "rev-vdW-DF2": 3.7, "RPBE": 2.4, "ωB97M-V on a cluster": 3.5}, "spread_in_decades": 0.8}, {"celsius": 600, "log10_per_second": {"r²SCAN+rVV10": 7.0, "CCSD(T) on a cluster": 6.6, "HSE06-D3(BJ)": 6.6, "rev-vdW-DF2": 7.0, "RPBE": 6.3, "ωB97M-V on a cluster": 6.9}, "spread_in_decades": 0.4}]}, {"of": "Backwards from the path's end over saddle 2. The molecule can desorb instead, so this doesn't rank gases by how readily they react.", "rates": [{"celsius": 25, "log10_per_second": {"r²SCAN+rVV10": 7.2, "CCSD(T) on a cluster": 6.1, "HSE06-D3(BJ)": 7.5, "rev-vdW-DF2": 9.8, "RPBE": 11.3, "ωB97M-V on a cluster": 6.8}, "spread_in_decades": 3.7}, {"celsius": 250, "log10_per_second": {"r²SCAN+rVV10": 9.2, "CCSD(T) on a cluster": 8.6, "HSE06-D3(BJ)": 9.4, "rev-vdW-DF2": 10.7, "RPBE": null, "ωB97M-V on a cluster": 9.0}, "spread_in_decades": 2.1}, {"celsius": 600, "log10_per_second": {"r²SCAN+rVV10": 10.2, "CCSD(T) on a cluster": 9.9, "HSE06-D3(BJ)": 10.3, "rev-vdW-DF2": 11.1, "RPBE": null, "ωB97M-V on a cluster": 10.1}, "spread_in_decades": 1.2}]}]}, "notes": ["Where two minima follow each other on the path, the saddle between them wasn't located. They can differ in conformation or in bonding."], "states": {"about": "All of these are r²SCAN+rVV10's, unless a key names another method. An atom's number is its place in the cell, and a bonded neighbour is any atom within about 1.3 times the sum of the covalent radii, which at a saddle can be a mere contact. Energies count from the surface before the step, with any arriving gas far away. An imaginary wavenumber is from DFT's curvature along a direction that the optimiser's model gave, so its size is roughly a lower limit. Stiff vibrations are the harmonic ones above 1300 cm⁻¹, of the atoms around the reacting bonds alone. A slab's gap and edges are those of the whole thin slab at its k-points, surface states and underside included, so they aren't the material's own. Where a molecule has no bound empty level, its LUMO is a state of its box. The dipole is the whole cell's, and is positive where its positive end is on top. Bader's charges are from VASP's smooth valence density, in basins that critic2 found, and in tests lay up to 0.23 e from those of our DFT code (about 6% of Si's, and 10% of H's). ", "in_order": [{"state": "the surface before the step", "is": "a minimum", "lengths_Å": {"Si85–N94": 1.73}, "stiff_vibrations_per_cm": [2215, 2216, 2221, 3538], "bonded_neighbours_Å": {"Si85": "H133 1.48, N99 1.71, N94 1.73, N79 1.73", "N94": "Si85 1.73, Si91 1.73, Si88 1.73"}, "bader_charges_e": {"Si85": 2.99, "N94": -2.33}, "gap_eV": {"r²SCAN+rVV10": 4.52, "HSE06-D3(BJ)": 4.92}, "band_edges_from_the_vacuum_eV": {"r²SCAN+rVV10": {"highest_filled": -5.15, "lowest_empty": -0.63}, "HSE06-D3(BJ)": {"highest_filled": -5.74, "lowest_empty": -0.82}}, "dipole_e_Å": -0.03}, {"state": "the first arriving gas", "is": "a molecule of HF", "lengths_Å": {"F142–H143": 0.92}, "stiff_vibrations_per_cm": [4055], "bonded_neighbours_Å": {"F142": "H143 0.92", "H143": "F142 0.92"}, "bader_charges_e": {"F142": -0.77, "H143": 0.77}, "homo_lumo_gap_eV": {"r²SCAN+rVV10": 9.72, "HSE06-D3(BJ)": 10.73}}, {"state": "the second arriving gas", "is": "a molecule of HF", "lengths_Å": {"F144–H145": 0.92}, "stiff_vibrations_per_cm": [4055], "bonded_neighbours_Å": {"F144": "H145 0.92", "H145": "F144 0.92"}, "bader_charges_e": {"F144": -0.77, "H145": 0.77}, "homo_lumo_gap_eV": {"r²SCAN+rVV10": 9.72, "HSE06-D3(BJ)": 10.73}}, {"state": "the path's start", "is": "a minimum", "energy_eV": -1.05, "lengths_Å": {"Si85–F142": 3.56, "F144–H143": 1.58, "N94–H145": 1.56, "F142–H143": 0.95, "F144–H145": 1.01, "Si85–N94": 1.77}, "stiff_vibrations_per_cm": [2244, 2246, 2279, 2463, 3430, 3476], "bonded_neighbours_Å": {"Si85": "H133 1.48, N99 1.70, N79 1.72, N94 1.77", "N94": "Si88 1.77, Si91 1.77, Si85 1.77", "F142": "H143 0.95", "H143": "F142 0.95", "F144": "H145 1.01", "H145": "F144 1.01"}, "bader_charges_e": {"Si85": 2.98, "N94": -2.28, "F142": -0.82, "H143": 0.79, "F144": -0.8, "H145": 0.71, "sum over the atoms from the gas": -0.12}, "gap_eV": {"r²SCAN+rVV10": 4.59, "HSE06-D3(BJ)": 4.98}, "dipole_e_Å": -0.52}, {"state": "saddle 1", "is": "a saddle", "energy_eV": -0.53, "lengths_Å": {"Si85–F142": 2.11, "F144–H143": 1.03, "N94–H145": 1.05, "F142–H143": 1.29, "F144–H145": 1.68, "Si85–N94": 1.86}, "angles_deg": {"H143–F142–Si85": 113, "N94–Si85–F142": 83, "F142–H143–F144": 162, "H145–F144–H143": 74, "F144–H145–N94": 176, "Si85–N94–H145": 100}, "stiff_vibrations_per_cm": [1381, 2164, 2271, 2280, 2296, 2970, 3527], "bonded_neighbours_Å": {"Si85": "H133 1.47, N99 1.70, N79 1.79, N94 1.86, F142 2.11", "N94": "H145 1.05, Si88 1.82, Si91 1.83, Si85 1.86", "F142": "Si85 2.11", "H143": "F144 1.03", "F144": "H143 1.03", "H145": "N94 1.05"}, "bader_charges_e": {"Si85": 2.99, "N94": -2.12, "F142": -0.82, "H143": 0.75, "F144": -0.81, "H145": 0.54}, "gap_eV": {"r²SCAN+rVV10": 4.59, "HSE06-D3(BJ)": 4.99}, "dipole_e_Å": -0.68}, {"state": "intermediate 1", "is": "a minimum", "energy_eV": -0.55, "lengths_Å": {"Si85–F142": 1.9, "F144–H143": 0.98, "N94–H145": 1.04, "F142–H143": 1.42, "F144–H145": 1.87, "Si85–N94": 1.88}}, {"state": "intermediate 2", "is": "a minimum", "energy_eV": -0.48, "lengths_Å": {"Si85–F142": 1.87, "F144–H143": 0.96, "N94–H145": 1.03, "F142–H143": 1.55, "F144–H145": 4.18, "Si85–N94": 1.88}}, {"state": "saddle 2", "is": "a saddle", "energy_eV": -0.21, "lengths_Å": {"Si85–F142": 1.74, "F144–H143": 0.95, "N94–H145": 1.03, "F142–H143": 1.55, "F144–H145": 4.49, "Si85–N94": 2.03}, "angles_deg": {"H143–F142–Si85": 117, "N94–Si85–F142": 124, "F142–H143–F144": 173, "H145–F144–H143": 44, "F144–H145–N94": 107, "Si85–N94–H145": 96}, "stiff_vibrations_per_cm": [2128, 2228, 2257, 3355, 3360, 3508], "bonded_neighbours_Å": {"Si85": "H133 1.49, F142 1.74, N99 1.75, N79 1.76, N94 2.03", "N94": "H145 1.03, Si91 1.82, Si88 1.83, Si85 2.03", "F142": "Si85 1.74", "H143": "F144 0.95", "F144": "H143 0.95", "H145": "N94 1.03"}, "bader_charges_e": {"Si85": 3.04, "N94": -1.99, "F142": -0.87, "H143": 0.78, "F144": -0.81, "H145": 0.44}, "gap_eV": {"r²SCAN+rVV10": 4.53, "HSE06-D3(BJ)": 4.94}, "dipole_e_Å": -0.38}, {"state": "the path's end", "is": "a minimum", "energy_eV": -0.49, "lengths_Å": {"Si85–F142": 1.64, "F144–H143": 0.94, "N94–H145": 1.01, "F142–H143": 1.71, "F144–H145": 4.48, "Si85–N94": 2.98}, "stiff_vibrations_per_cm": [2215, 2224, 2253, 3520, 3537, 3694], "bonded_neighbours_Å": {"Si85": "H133 1.47, F142 1.64, N99 1.70, N79 1.72", "N94": "H145 1.01, Si91 1.71, Si88 1.72", "F142": "Si85 1.64", "H143": "F144 0.94", "F144": "H143 0.94", "H145": "N94 1.01"}, "bader_charges_e": {"Si85": 3.02, "N94": -1.99, "F142": -0.88, "H143": 0.77, "F144": -0.8, "H145": 0.43}, "gap_eV": {"r²SCAN+rVV10": 4.59, "HSE06-D3(BJ)": 4.97}, "dipole_e_Å": -0.36}, {"state": "the surface after the step", "is": "a minimum", "lengths_Å": {"Si85–F142": 1.61, "N94–H145": 1.01, "Si85–N94": 3.06}, "stiff_vibrations_per_cm": [2213, 2219, 2221, 3517, 3542], "bonded_neighbours_Å": {"Si85": "H133 1.48, F142 1.61, N99 1.70, N79 1.72", "N94": "H145 1.01, Si91 1.71, Si88 1.72", "F142": "Si85 1.61", "H145": "N94 1.01"}, "bader_charges_e": {"Si85": 3.04, "N94": -2.0, "F142": -0.88, "H145": 0.44}, "gap_eV": {"r²SCAN+rVV10": 4.56, "HSE06-D3(BJ)": 4.95}, "band_edges_from_the_vacuum_eV": {"r²SCAN+rVV10": {"highest_filled": -5.21, "lowest_empty": -0.65}, "HSE06-D3(BJ)": {"highest_filled": -5.8, "lowest_empty": -0.86}}, "dipole_e_Å": -0.06}, {"state": "the leaving gas", "is": "a molecule of HF", "lengths_Å": {"F144–H143": 0.92}, "stiff_vibrations_per_cm": [4047], "bonded_neighbours_Å": {"H143": "F144 0.92", "F144": "H143 0.92"}, "bader_charges_e": {"H143": 0.78, "F144": -0.78}, "homo_lumo_gap_eV": {"r²SCAN+rVV10": 9.72, "HSE06-D3(BJ)": 10.73}}]}, "structures": {"about": "Positions in Å of the reacting groups and the atoms that hold them, with the vacuum along +z. The minima and saddles are r²SCAN+rVV10's. The slab is periodic in its plane, so two bonded atoms may be printed a cell apart.", "the path's start": "N79 1.99 1.40 11.53; Si85 1.54 2.17 13.00; Si88 3.92 4.05 13.01; Si91 1.10 5.17 13.00; N94 2.19 3.80 13.25; N99 -0.15 2.37 12.95; H133 2.00 1.38 14.16; F142 -0.41 3.10 15.84; H143 0.50 3.38 15.95; F144 2.02 3.80 15.81; H145 2.13 3.80 14.82", "saddle 1": "N79 1.97 1.42 11.58; Si85 1.50 2.09 13.17; Si88 4.00 4.06 12.99; Si91 1.08 5.19 13.00; N94 2.22 3.80 13.31; N99 -0.17 2.33 12.93; H133 2.33 1.22 14.02; F142 0.86 2.47 15.15; H143 1.66 3.24 15.81; F144 2.39 3.94 16.03; H145 2.28 3.90 14.36", "saddle 2": "N79 1.91 1.33 11.57; Si85 1.47 1.88 13.19; Si88 3.97 4.04 13.00; Si91 1.07 5.16 13.00; N94 2.20 3.77 13.35; N99 -0.12 2.55 12.89; H133 2.71 1.48 13.91; F142 0.72 1.00 14.49; H143 1.64 0.11 15.36; F144 2.27 -0.46 15.80; H145 2.21 3.80 14.38", "the path's end": "N79 1.81 1.20 11.56; Si85 1.08 1.38 13.10; Si88 4.00 4.07 13.06; Si91 1.12 5.24 13.05; N94 2.32 4.07 13.42; N99 -0.16 2.53 12.91; H133 2.05 1.58 14.18; F142 0.21 0.19 13.84; H143 1.07 -0.45 15.18; F144 1.67 -0.72 15.85; H145 2.06 3.39 14.13"}, "run_times": ["search for the lowest product with the learned potential PET-MAD and D3(BJ), 2 runs (143 to 145 atoms): 645 to 751 s each on 16 vCPUs (AMD EPYC).", "search for the step's paths with the learned potential PET-MAD and D3(BJ) (145 atoms): 4,877 s on 16 vCPUs (AMD EPYC).", "starts for a second search with the learned potential PET-MAD and D3(BJ) (145 atoms): 610 s on 8 vCPUs (AMD EPYC).", "searches for saddles and their ends with a learned potential, and not DFT (145 atoms): 69 s on one shared H100.", "single points on a second search's paths with the learned potential PET-MAD and D3(BJ) (145 atoms): 132 s on 4 vCPUs (AMD EPYC).", "first guesses at the step's saddles with the learned potential PET-MAD and D3(BJ) (143 atoms): 460 s on 16 vCPUs (AMD EPYC).", "relaxations with a learned potential, and not DFT (143 atoms): 42 s on one shared H100.", "checks of the proposed structures with the learned potential PET-MAD and D3(BJ) (143 atoms): 33 s on 8 vCPUs (AMD EPYC).", "search for adsorbed complexes with the learned potential PET-MAD and D3(BJ), 2 runs (145 atoms): 601 to 711 s each on 16 vCPUs (AMD EPYC, Intel Xeon).", "single points of a molecule or a capped cluster in HSE06-D3(BJ), ωB97M-V, r²SCAN+rVV10, in a triple-zeta basis, in PySCF, 8 runs (2 to 21 atoms): 8 to 175 s each on 8 vCPUs (AMD EPYC, Intel Xeon).", "CCSD(T) of a molecule or a capped cluster in a triple-zeta basis, with MP2 in a quadruple-zeta one, in PySCF, 3 runs (2 to 17 atoms): 5 to 176 s each on 8 vCPUs (AMD EPYC, Intel Xeon).", "CCSD(T) of a molecule or a capped cluster in a triple-zeta basis, with MP2 in a quadruple-zeta one, in PySCF, 5 runs (19 to 21 atoms): 284 to 829 s each on 16 vCPUs (AMD EPYC, Intel Xeon)."]}